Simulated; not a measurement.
{"formula": "TlMoHBr6", "space_group": "C2", "property": "Bader charges", "method": {"name": "r²SCAN+U+rVV10 (U = 2.7 eV on Mo), with Bader's analysis of the density", "program": "our DFT code", "known_error": "In our tests on over 100 crystals, our DFT code's and VASP's mean charges of an element differed by 0.01 e in the median, and by about 0.3 e at most, in perchlorates, where our DFT code's match a calculation with all the electrons."}, "notes": ["Sites are numbered by element in the order of the structure's list, and are given only where an element's atoms differ by 0.05 e or more.", "A Bader charge is not an oxidation state: in a salt it's usually smaller, and in an alloy it also counts how the atoms share the space.", "Our own script averages the atoms' charges, and gives any maximum of the density on a bond between two like atoms of a non-metal or metalloid to those atoms.", "The values leave out spin–orbit coupling.", "The remaining notes are on the crystal's structure and ground state.", "r²SCAN+U+rVV10 can choose the wrong magnetic order, or give one to a crystal that really has none."], "caution": "The crystal's structure or ground state is in some doubt; see the notes after the results.", "structure": {"cell": {"a": 6.924, "b": 12.813, "c": 6.562, "beta": 112.99}, "sites": [["Tl", "2a", 0, 0, 0], ["Mo", "2a", 0, 0.3086, 0], ["H", "2b", 0, 0.3092, 0.5], ["Br", "4c", 0.2131, 0.3018, 0.7438], ["Br", "4c", 0.237, 0.4542, 0.2486], ["Br", "4c", 0.2446, 0.6693, 0.7508]], "relaxed_in": "r²SCAN+U+rVV10 (U = 2.7 eV on Mo)", "starting_structure": "a calculated one from the Alexandria database"}, "values": {"mean_charges_e": {"Tl": 0.85, "Mo": 1.55, "H": 0.29, "Br": -0.45}, "charges_of_unlike_sites_e": {"Br1": -0.38, "Br2": -0.49, "Br3": -0.48}, "mean_basin_volumes_Å3": {"Tl": 26.3, "Mo": 15.0, "H": 3.5, "Br": 36.6}}, "ground_state": {"method": "r²SCAN+U+rVV10", "program": "our DFT code", "energy_above_hull_meV_per_atom": 69, "magnetic_order": "antiferromagnetic"}, "notes_on_the_results": {"notes": ["The remaining notes are on the crystal's structure and ground state.", "The crystal's relaxation began in space group P1 with 9 atoms in the primitive cell, and ended within 0.03 Å of the higher symmetry of space group C2.", "The gap in r²SCAN+U+rVV10 may be too narrow, but a U on Mo or W can also open a gap in a crystal that is really a metal."]}, "run_times": {"this_property": ["Our DFT code, r²SCAN+U+rVV10 single point with Bader charges (18 atoms, 90 k-points, spin-polarised): 76 s on 16 vCPUs (Intel Xeon)."]}}